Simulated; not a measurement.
{"formula": "CuN3", "space_group": "I4_1/amd", "property": "relaxed structure and ground state", "method": {"name": "PBE+D3", "program": "dft", "in_general": "The crystal is relaxed with density functional theory in a plane-wave PAW code, using PBE+D3, with spin. That is PBE, a GGA functional, with the D3(BJ) correction for dispersion forces. DFT starts from a learned potential's guess (PET-MAD or PET-OMat) where that lies near the starting structure, and from the starting structure too where the guess goes far. A few collinear magnetic orders are tried wherever a moment survives, and the relaxation keeps the starting symmetry unless such an order lowers it. All this is at 0 K, for perfectly ordered crystals, without zero-point energy, spin–orbit coupling or a Hubbard U."}, "structure": {"origin_choice": 2, "cell": {"a": 8.44, "c": 5.789}, "sites": [["Cu", "8c", 0, 0, 0], ["N", "8d", 0, 0, 0.5], ["N", "16h", 0, 0.0554, 0.6874]], "relaxed_in": "PBE+D3", "starting_structure": "a measured one from the Crystallography Open Database", "before_relaxation": {"space_group": "I4_1/a", "origin_choice": 2, "cell": {"a": 8.653, "c": 5.594}, "sites": [["Cu", "8c", 0, 0, 0], ["N", "8d", 0, 0, 0.5], ["N", "16f", 0.077, 0.077, 0.375]]}}, "values": {"volume_Å3_per_atom": 12.89, "density_g_per_cm3": 3.4, "formation_energy_eV_per_atom": 0.61, "band_gap_eV": 1.23, "least_direct_gap_eV": 1.23, "magnetic_order": "none"}, "measured": ["The calculation began from the structure of COD 2310148 (Wilsdorf, Acta Crystallographica, 1948, doi:10.1107/S0365110X48000314)."], "notes_on_the_results": {"notes": ["Relaxed CuN₃: space group I4_1/amd, 16 atoms in the primitive cell, 12.89 Å³ per atom, 3.40 g/cm³", "The crystal began in space group I4_1/a with 16 atoms in the primitive cell, and ended within 0.03 Å of this higher symmetry.", "Neighbours: Cu has 6 N (2 at 1.87 and 4 at 2.70 Å, the nearest two 180° apart) [2 more N at 2.89 Å]. N1 has 2 N at 1.18 Å (180° apart). N2 has 1 N at 1.18 Å and 3 Cu (1 at 1.87 and 2 at 2.70 Å). The shortest Cu–Cu distance is 3.32 Å.", "The strongest bonds, judged by their lengths, form chains, and the shortest contact between those is Cu–N at 2.70 Å.", "DFT ends in this structure both from the starting structure and from a learned potential's guess.", "Formation energy: 0.610 eV per atom, from fcc Cu (space group Fm-3m) and N₂ molecules.", "Magnetism: no moments survive from a start with parallel spins.", "Band gap (PBE+D3): 1.23 eV, direct, at Γ."]}, "run_times": {"this_calculation": ["The learned potential PET-MAD, first guess at the structure, which DFT may not use (16 atoms): 13 s on 4 vCPUs (Intel Xeon).", "PBE+D3 single point, 2 runs (16 atoms, 45 k-points, spin-polarised): 5 s each on 4 vCPUs (AMD EPYC).", "PBE+D3 relaxation, 3 runs (16 atoms): from 12 s (32 k-points, 7 steps) to 23 s (45 k-points, 13 steps) on 4 vCPUs (AMD EPYC), summing to 53 s.", "PBE+D3 relaxation (16 atoms, 256 k-points, 2 steps): 4 s on 16 vCPUs (AMD EPYC).", "PBE+D3 single point with band energies, 2 runs (16 atoms, 45 k-points): 2 s (bands at 3 k-points) and 5 s (bands at 36 k-points) on 4 vCPUs (AMD EPYC).", "s-dftd3, D3 dispersion energies at several volumes (16 atoms): 1 s on 4 vCPUs (Intel Xeon).", "Together these used 6.7 vCPU-minutes."]}}